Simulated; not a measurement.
{"formula": "Sr2Mg(BO3)2", "space_group": "R-3m", "property": "band gap under pressure", "method": {"name": "r²SCAN, from cells of slightly less and more volume with the shape and atoms relaxed, at 0 K", "program": "dft", "known_error": "In our tests of r²SCAN on nine mostly stiff crystals without moments, the gap's dE/d ln V was on average 1.0 eV from the measured one and its dE/dP 7 meV per GPa, though a soft crystal's error per GPa can be many times that."}, "notes": ["The remaining notes are on the crystal's structure and ground state.", "The gap in r²SCAN is typically 20 to 30% too narrow, by our tests."], "caution": "Some of these results are doubtful; see the notes after them.", "values": {"gap_slope_with_pressure_meV_per_GPa": 65.8, "gap_slope_with_log_volume_eV": -6.77, "least_direct_gap_slope_with_log_volume_eV": -6.77, "hydrostatic_bulk_modulus_GPa": 103}, "structure": {"cell": {"a": 5.189, "c": 15.957}, "sites": [["Sr", "6c", 0, 0, 0.2207], ["Mg", "3a", 0, 0, 0], ["B", "6c", 0, 0, 0.4145], ["O", "18h", 0.1534, 0.8466, 0.5858]], "relaxed_in": "r²SCAN", "starting_structure": "a calculated one from the Open Quantum Materials Database"}, "ground_state": {"method": "r²SCAN", "program": "dft", "energy_above_hull_meV_per_atom": 14, "band_gap_eV": 5.19, "magnetic_order": "none"}, "notes_on_the_results": {"notes": ["With 2% less and more volume (steps of 0.02 in ln V), and the shape and atoms relaxed, the pressure changes by +2.15 and −1.96 GPa, which is a bulk modulus of 103 GPa. Each 1% of volume changes a by 0.19% and c by 0.62%.", "The r²SCAN gap changes by +133 meV when squeezed and by −138 meV when stretched, so dE/d ln V is −6.77 eV and dE/dP is 65.8 meV per GPa.", "The gap stays direct, so the least direct gap has nearly the same slope.", "A small strain leads to a lower energy, so the structure may be unstable, and these results are for it with its symmetry kept.", "The remaining notes are on the crystal's structure and ground state.", "The crystal lies 14 meV per atom above another structure of this formula, a measured one (COD 2215221) in space group C2/m."]}, "run_times": {"this_property": ["r²SCAN relaxation in a fixed cell, 5 runs (11 atoms, 7×7×7 k-mesh): from 5 s (1 step) to 9 s (4 steps) on 16 vCPUs (AMD EPYC), summing to 35 s.", "r²SCAN single point with band energies, 3 runs (11 atoms, 108 k-points, bands at 39 k-points): 7 to 8 s each on 4 vCPUs (AMD EPYC), summing to 22 s.", "Together these used 11 vCPU-minutes."]}}